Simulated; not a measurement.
{"formula": "Na3Cu(AsO4)(CO3)", "space_group": "P2_1/m", "property": "orbital make-up of the electronic states", "method": {"name": "r²SCAN+U (U = 3 eV on Cu), with Löwdin's projections of the states", "program": "our DFT code", "known_error": "In our tests on eleven compounds of Cr to Ni, VASP's U, which acts on other orbitals than our DFT code's, gave the d states 1 to 9 points more of the valence edge, in one made the lowest empty state another band's, and moved the d states' centre up by up to 0.4 eV and the anion's p down by up to 0.6 in the five where those were compared, while another choice of orbitals often changes a share by 10 to 60% of itself."}, "notes": ["Our DFT code projects the states on free atoms' orbitals, made orthogonal by Löwdin's method, and our own script averages over energy, so counts and shares are approximate.", "A shell's centre is the mean energy of the middle 80% of its filled states, over all its element's atoms, and its marks are the means around their 10% and 90% points. Its count includes its share of the bonds, so a formally empty shell has one too.", "What a shell has below the lowest energy that is counted, as in the 2s bands of N, O and F, is left out, so its count can be short.", "Energies are from the valence-band top, and states are counted down to −12 eV, or −17 for As 4s. A shell may have gaps between its marks, so its centre is a mean and needn't be a level. Weight in a distant band can pull a mark far out, and the centre too.", "The U lowers the filled states of the shell that it acts on and raises the empty ones, so these figures depend on its size.", "The shares of the highest filled and the lowest empty state are means over any states that are degenerate with them. Those within 0.3 eV can differ, since a flatter band nearby can outweigh that state.", "The rest of the states lies in shells that aren't named, such as most elements' outer s, or in no orbital, as between the atoms. Most metals' empty p shells aren't projected on, so their neighbours' counts and shares take in part of that weight.", "The remaining notes are on the crystal's structure and ground state.", "In our tests on ten oxides and oxychlorides of divalent Cu, the gap in r²SCAN with a U missed measured ones by 0.4 eV on average, and was from 1.0 too narrow to 0.4 too wide.", "r²SCAN+U can choose the wrong magnetic order, or give one to a crystal that really has none."], "caution": "The crystal's structure or ground state is in some doubt; see the notes after the results.", "values": {"filled_shells": {"Cu 3d": {"electrons_per_atom": 9.2, "centre_eV": -3.05, "lower_mark_eV": -5.2, "upper_mark_eV": -1.0}, "C 2p": {"electrons_per_atom": 1.4, "centre_eV": -5.93, "lower_mark_eV": -6.4, "upper_mark_eV": -4.9}, "As 4s": {"electrons_per_atom": 0.5, "centre_eV": -8.51, "lower_mark_eV": -8.8, "upper_mark_eV": -6.6}, "As 4p": {"electrons_per_atom": 1.2, "centre_eV": -4.73, "lower_mark_eV": -5.8, "upper_mark_eV": -2.6}, "O 2p": {"electrons_per_atom": 5.0, "centre_eV": -2.75, "lower_mark_eV": -6.6, "upper_mark_eV": -0.7}}, "shares_within_0.3_eV_of_the_valence_band_top_percent": {"O 2p": 81, "Cu 3d": 16, "the rest": 2}, "shares_within_0.3_eV_of_the_conduction_band_bottom_percent": {"Cu 3d": 68, "O 2p": 25, "As 4p": 1, "the rest": 5}, "shares_of_the_highest_filled_state_percent": {"O 2p": 86, "Cu 3d": 12, "the rest": 2}, "shares_of_the_lowest_empty_state_percent": {"Cu 3d": 69, "O 2p": 23, "As 4p": 1, "the rest": 6}}, "structure": {"cell": {"a": 5.176, "b": 6.604, "c": 9.151, "beta": 91.47}, "sites": [["Na", "2e", 0.2166, 0.25, 0.0879], ["Na", "4f", 0.2457, 0.4982, 0.7462], ["Cu", "2e", 0.7767, 0.25, 0.6504], ["C", "2e", 0.7131, 0.25, 0.9445], ["As", "2e", 0.3211, 0.25, 0.4219], ["O", "2e", 0.183, 0.25, 0.5839], ["O", "2e", 0.4834, 0.25, 0.8916], ["O", "2e", 0.6496, 0.25, 0.447], ["O", "2e", 0.7591, 0.25, 0.0834], ["O", "2e", 0.9101, 0.25, 0.8585], ["O", "4f", 0.2444, 0.0503, 0.3119]], "relaxed_in": "r²SCAN+U (U = 3 eV on Cu)", "starting_structure": "a calculated one from the Materials Project"}, "ground_state": {"method": "r²SCAN+U", "program": "our DFT code", "energy_above_hull_meV_per_atom": 0, "magnetic_order": "antiferromagnetic"}, "notes_on_the_results": {"notes": ["The remaining notes are on the crystal's structure and ground state.", "The electrons with a U may settle in several states, and this is the lowest that a search found in this cell."]}, "run_times": {"this_property": ["Our DFT code, r²SCAN+U single point with density of states (52 atoms, 45 k-points, 330-point k-mesh for the density of states, spin-polarised): 7.3 min on 16 vCPUs (Intel Xeon)."]}}